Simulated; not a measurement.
{"formula": "AgTeCl5", "space_group": "Cc", "property": "orbital make-up of the electronic states", "method": {"name": "r²SCAN+rVV10, with Löwdin's projections of the states", "program": "our DFT code", "known_error": "In our tests on 61 crystals, our DFT code and VASP agreed within 0.05 eV on a centre and 1 point on a share nine times in ten, but another choice of orbitals often changes a share by 10 to 60% of itself, and typically moves a centre by 0.1 eV, or by 0.3 for an early metal's d and 0.7 for a metal's p."}, "notes": ["Our DFT code projects the states on free atoms' orbitals, made orthogonal by Löwdin's method, and our own script averages over energy, so counts and shares are approximate.", "A shell's centre is the mean energy of the middle 80% of its filled states, over all its element's atoms, and its marks are the means around their 10% and 90% points. Its count includes its share of the bonds, so a formally empty shell has one too.", "Energies are from the valence-band top, and states are counted down to −12 eV, or −17 for Te 5s, Te 5p and Cl 3p. A shell may have gaps between its marks, so its centre is a mean and needn't be a level. Weight in a distant band can pull a mark far out, and the centre too.", "The shares of the highest filled and the lowest empty state are means over any states that are degenerate with them. Those within 0.3 eV can differ, since a flatter band nearby can outweigh that state.", "The rest of the states lies in shells that aren't named, such as most elements' outer s, or in no orbital, as between the atoms. Most metals' empty p shells aren't projected on, so their neighbours' counts and shares take in part of that weight.", "These states are calculated without spin–orbit coupling, which would split Te 5p.", "The remaining notes are on the crystal's structure and ground state.", "r²SCAN+rVV10 puts Cu's and Ag's filled d levels too high, so such a compound's gap is typically 1 to 2 eV too narrow, and can close.", "With spin–orbit coupling a gap in r²SCAN+rVV10 is usually too narrow, so it needn't be nearer the real one than the gap without."], "values": {"filled_shells": {"Ag 4d": {"electrons_per_atom": 9.9, "centre_eV": -1.6, "lower_mark_eV": -3.1, "upper_mark_eV": -0.3}, "Te 5s": {"electrons_per_atom": 1.9, "centre_eV": -11.26, "lower_mark_eV": -16.5, "upper_mark_eV": -2.5}, "Te 5p": {"electrons_per_atom": 2.7, "centre_eV": null, "lower_mark_eV": null, "upper_mark_eV": -2.7}, "Cl 3p": {"electrons_per_atom": 5.4, "centre_eV": -2.44, "lower_mark_eV": -4.9, "upper_mark_eV": -0.7}}, "shares_within_0.3_eV_of_the_valence_band_top_percent": {"Cl 3p": 49, "Ag 4d": 45, "Te 5s": 2, "Te 5p": 1, "the rest": 3}, "shares_within_0.3_eV_of_the_conduction_band_bottom_percent": {"Te 5p": 48, "Cl 3p": 38, "Te 5s": 4, "Ag 4d": 1, "the rest": 9}, "shares_of_the_highest_filled_state_percent": {"Cl 3p": 51, "Ag 4d": 43, "Te 5s": 1, "Te 5p": 1, "the rest": 3}, "shares_of_the_lowest_empty_state_percent": {"Te 5p": 48, "Cl 3p": 39, "Te 5s": 4, "Ag 4d": 1, "the rest": 9}}, "structure": {"cell": {"a": 10.849, "b": 8.794, "c": 8.816, "beta": 109.89}, "sites": [["Ag", "4a", 0, 0.0926, 0], ["Te", "4a", 0.2343, 0.254, 0.7429], ["Cl", "4a", 0.071, 0.3394, 0.8725], ["Cl", "4a", 0.167, 0.0239, 0.265], ["Cl", "4a", 0.3072, 0.4745, 0.2543], ["Cl", "4a", 0.3826, 0.2185, 1.0026], ["Cl", "4a", 0.411, 0.1741, 0.6416]], "relaxed_in": "r²SCAN+rVV10", "starting_structure": "a calculated one from the Alexandria database"}, "ground_state": {"method": "r²SCAN+rVV10", "program": "our DFT code", "energy_above_hull_meV_per_atom": 54, "magnetic_order": "none"}, "notes_on_the_results": {"notes": ["Part of Te 5p lies far down, among the s bands, which pull its lower mark down to −14.9 eV, and can pull its centre too, which comes out at −5.96 eV, so neither is given as a value."]}, "run_times": {"this_property": ["Our DFT code, r²SCAN+rVV10 single point with density of states (14 atoms, 48 k-points, 567-point k-mesh for the density of states): 1.8 min on 16 vCPUs (Intel Xeon)."]}}